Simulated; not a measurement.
{"formula": "KTaSe3", "space_group": "P6_3mc", "property": "Bader charges", "method": {"name": "r²SCAN+rVV10, with Bader's analysis of the density", "program": "our DFT code", "known_error": "In our tests on over 100 crystals, our DFT code's and VASP's mean charges of an element differed by 0.01 e in the median, and by about 0.3 e at most, in perchlorates, where our DFT code's match a calculation with all the electrons."}, "notes": ["A Bader charge is not an oxidation state: in a salt it's usually smaller, and in an alloy it also counts how the atoms share the space.", "Our own script averages the atoms' charges, and gives any maximum of the density on a bond between two like atoms of a non-metal or metalloid to those atoms.", "Electrons between the atoms, as in an electride, count as an atom's unless the density has a maximum there.", "The values leave out spin–orbit coupling."], "caution": "The crystal's structure or ground state is in some doubt; see the notes after the results.", "structure": {"cell": {"a": 7.238, "c": 6.094}, "sites": [["K", "2b", "1/3", "2/3", 0], ["Ta", "2a", 0, 0, 0.201], ["Se", "6c", 0.167, 0.833, 0.4899]], "relaxed_in": "r²SCAN+rVV10", "starting_structure": "a calculated one, made by putting other elements into a structure from the Materials Project or the Crystallography Open Database and relaxing it with the learned potential PET-OMat"}, "values": {"mean_charges_e": {"K": 0.86, "Ta": 1.84, "Se": -0.9}, "mean_basin_volumes_Å3": {"K": 22.4, "Ta": 13.2, "Se": 34.2}}, "ground_state": {"method": "r²SCAN+rVV10", "program": "our DFT code", "energy_above_hull_meV_per_atom": 21, "magnetic_order": "none"}, "notes_on_the_results": {"notes": ["The remaining notes are on the crystal's structure and ground state.", "The crystal lies 21 meV per atom above another structure of this formula, one from our own calculations in space group Pnma.", "The ground state's bands, in r²SCAN+rVV10, touch or overlap only slightly, and that functional can close a real gap."]}, "run_times": {"this_property": ["Our DFT code, r²SCAN+rVV10 single point with Bader charges (10 atoms, 392 k-points): 59 s on 4 vCPUs (Intel Xeon)."]}}